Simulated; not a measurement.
{"formula": "Fe2MnAl", "space_group": "F-43m", "property": "magnetic ground state among collinear orders", "method": {"name": "r²SCAN", "program": "dft", "known_error": "On metals of V to Ni other than oxides and halides in our tests, it told rightly whether a magnet has a net moment or is an antiferromagnet in 82 of 96, made strong magnets' net moments 14% too large on average, and gave moments to 13 of 22 that have no magnetic order. Its competing phases and elements may have used any of our builds. Put on one zero, their energies agreed within 0.13 meV per atom in nine of ten, but about one magnetic run in fifty ended in another state."}, "notes": ["The moments are spins alone, and a site's is that within a sphere whose radius is about 0.4 of its atom's shortest bond.", "A label such as Fe1 counts that element's sites, in the structure's order.", "The polarisation is averaged over about 0.1 eV.", "Moments that are too large can reverse the polarisation's sign, as they do in iron.", "r²SCAN puts the magnetic metals Cr, Fe and Co too low in energy beside many of their compounds, so one that has been made can seem unstable, most of all where that element is among its competing phases.", "In our tests r²SCAN made most magnetic metals' net moments too large, a few by over half. A weak moment can be several times too large, and even a large one may not be real."], "caution": "Some of these results are doubtful; see the notes after them.", "values": {"magnetic_order": "ferromagnetic", "kind_of_order_is_decided_in_this_method": true, "net_moment_μB_per_formula_unit": 8.08, "magnetisation_T": 1.87, "site_moments_μB": {"Fe1": 2.64, "Fe2": 2.54, "Mn": 3.31, "Al": -0.12}, "spin_polarisation_at_fermi_level_percent": 21, "list_of_orders": [{"order": "parallel spins", "energy_meV_per_magnetic_atom": 0}, {"order": "spins opposed in 1/4 of the Fe1–Fe2 pairs at 2.54 Å, 1/4 of the Fe2–Mn pairs at 2.54 Å and half of the Fe1–Mn pairs at 2.93 Å", "energy_meV_per_magnetic_atom": 103}, {"order": "spins opposed in 1/4 of the Fe1–Fe2 pairs at 2.54 Å, 1/4 of the Fe2–Mn pairs at 2.54 Å and 1/3 of the Fe1–Mn pairs at 2.93 Å", "energy_meV_per_magnetic_atom": 103}, {"order": "Fe opposed to Mn (spins opposed in none of the Fe1–Fe2 pairs at 2.54 Å, all of the Fe2–Mn pairs at 2.54 Å and all of the Fe1–Mn pairs at 2.93 Å)", "energy_meV_per_magnetic_atom": 126}, {"order": "spins opposed in all of the Fe1–Fe2 pairs at 2.54 Å, none of the Fe2–Mn pairs at 2.54 Å and all of the Fe1–Mn pairs at 2.93 Å (1.4 to 2.2 μB on Fe)", "energy_meV_per_magnetic_atom": 317}]}, "measured": ["Measured on MnFe2Al (Fm-3m): saturation moment per atom 0.3425 μB (2 K, spontaneous magnetization).", "Measured on AlFe2Mn (Fm-3m): saturation moment per atom 0.295 μB (spontaneous magnetisation).", "Measured on MnAlFe2 (Fm-3m): saturation moment per atom 0.395 μB (magnetization)."], "structure": {"cell": {"a": 5.86}, "sites": [["Fe", "4a", 0, 0, 0], ["Fe", "4c", 0.25, 0.25, 0.25], ["Mn", "4b", 0.5, 0.5, 0.5], ["Al", "4d", 0.75, 0.75, 0.75]], "relaxed_in": "r²SCAN", "starting_structure": "a calculated one from the Alexandria database"}, "ground_state": {"method": "r²SCAN", "program": "dft", "energy_above_hull_meV_per_atom": 14}, "notes_on_the_results": {"notes": ["By their coarse meshes of k-points, the list's energies can be several meV off.", "The crystal's relaxation moved far from the starting structure.", "The crystal's relaxation began in space group Imm2 with 4 atoms in the primitive cell, and ended within 0.03 Å of the higher symmetry of space group F-43m.", "This is the lowest state found from 16 collinear starts. The list's distances and energies, per Fe or Mn atom, are from rougher runs with fewer k-points, on the structure relaxed from parallel spins. With the two compared states relaxed and with the full k-points, the best other state lies 85 meV per Fe or Mn atom higher. The list leaves out further states, from +118 up."]}}